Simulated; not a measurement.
{"formula": "Sr2GaSbS5", "space_group": "Cmc2_1", "property": "effective masses", "method": {"name": "r²SCAN without spin–orbit coupling or phonons, as the bare bands' conductivity masses, averaged over each edge's carriers at 300 K", "program": "The DFT code and BoltzTraP2 26.3.1", "known_error": "In our tests against HSE06 with spin–orbit coupling, r²SCAN's mean masses were 8% off for the electrons of 12 semiconductors and 13% off for the holes of nine, which were mostly too light."}, "notes": ["A carrier's mass is the harmonic mean over directions.", "The distance to the next band is the least at one k-point, among the states within 0.1 eV of the edge.", "Spin–orbit coupling on its heavy atoms can change the masses markedly.", "Coordinates of k are in the reciprocal axes of the conventional cell.", "The remaining notes are on the crystal's structure and ground state.", "The gap in r²SCAN is typically 20 to 30% too narrow, by our tests."], "structure": {"cell": {"a": 3.949, "b": 17.59, "c": 12.548}, "sites": [["Sr", "4a", 0, 0.1132, 0], ["Sr", "4a", 0, 0.1268, 0.3528], ["Ga", "4a", 0, 0.452, 0.2653], ["Sb", "4a", 0, 0.202, 0.6461], ["S", "4a", 0, 0.0153, 0.6749], ["S", "4a", 0, 0.2858, 0.0006], ["S", "4a", 0, 0.3249, 0.3078], ["S", "4a", 0, 0.3405, 0.6745], ["S", "4a", 0, 0.4917, 0.9253]], "relaxed_in": "r²SCAN", "starting_structure": "a calculated one from the Alexandria database"}, "values": {"electron_mass_mₑ": 0.39, "electron_masses_by_direction_mₑ": {"along a": 0.18, "along c": 0.66, "along b": 1.8}, "electron_density_of_states_mass_mₑ": 0.54, "effective_density_of_conduction_states_at_300_K_per_cm3": 9.9e+18, "conduction_bottom_at": "Γ", "distance_to_the_next_conduction_band_eV": 0.24, "hole_mass_mₑ": 0.88, "hole_masses_by_direction_mₑ": {"along a": 0.47, "along c": 0.86, "along b": 7.4}, "hole_density_of_states_mass_mₑ": 2.0, "effective_density_of_valence_states_at_300_K_per_cm3": 7.1e+19, "valence_top_at": "near k = (0.22, 0.97, 0.04)", "distance_to_the_next_valence_band_eV": 0.09}, "ground_state": {"method": "r²SCAN", "program": "dft", "energy_above_hull_meV_per_atom": 31, "magnetic_order": "none"}, "run_times": {"this_property": ["r²SCAN single point with band energies, 6 runs (18 atoms, 24 k-points): from 14 s (bands at 34 k-points) to 69 s (bands at 320 k-points) on 16 vCPUs (AMD EPYC), summing to 4.1 min.", "r²SCAN single point with band energies (18 atoms, 24 k-points, bands at 1 k-point): 20 s on 4 vCPUs (AMD EPYC).", "BoltzTraP2, band interpolation and Boltzmann transport (18 atoms, 5 bands, 550 irreducible k-points): 14 s on 4 vCPUs (AMD EPYC).", "Together these used 68 vCPU-minutes."]}}